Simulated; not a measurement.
{"reaction": "CrCp(CO)2(NO) → Cr(CO)2(NO) + Cp", "what": "Loss of Cp from dicarbonyl(cyclopentadienyl)(nitrosyl)chromium as a radical, in the gas", "ligands": {"Cp": "cyclopentadienyl", "CO": "carbonyl", "NO": "nitrosyl"}, "about": "Each species is calculated as one uncharged molecule in vacuum, in its lowest form found, whatever its form in a real solid, liquid or vapour. Molecules are chosen to fill series, and some have never been made.", "series": ["Loss of Cp from MCp(CO)2(NO) as a radical, in the gas"], "method": {"program": "The DFT code, in Gaussian basis sets, with all electrons and scalar relativity (X2C).", "structures": "Shapes, conformers and spins were searched with the learned potential OrbMol-v2. The lowest few of each spin were then relaxed in PBE0-D3(BJ), which also gave the harmonic vibrations. That used x2c-TZVPPall on C and H, and the energies' basis on other atoms.", "energies": "Single points on those structures, each with a search for lower electronic states, in x2c-TZVPPall (quadruple zeta from K on) with added diffuse functions, and with no counterpoise correction. Open shells are unrestricted, and so is a singlet where that lowers it. Each species has the spin that is lowest in ωB97M-V, which is the main method. ωB97M(2) is a double hybrid. Its second-order term can fail badly for a partly filled d shell, above all in the first row.", "thermal_terms": "An ideal gas at 1 bar, of rigid rotors with PBE0-D3(BJ)'s unscaled harmonic vibrations. The entropy of modes under about 100 cm⁻¹ is damped by Grimme's formula. Only one conformer counts, so entropies and free energies of floppy molecules are rough. All the methods share these terms, and the spin–orbit shift.", "charges_and_bond_orders": "Intrinsic charges and spin populations come from the DFT code's own form of intrinsic atomic orbitals, and bond orders are Wiberg–Mayer indices in similar orbitals.", "spin_orbit_coupling": "Only degenerate radicals' first-order lowering is counted, from their PBE0 orbitals, or for a free atom from the DFT code's built-in PBE atom."}, "check_against_measurements": "This reaction counts as unchecked, as the check had too few cases like it. On 30 measured transition metals' bond enthalpies (nearly all to F, Cl or methyl, and none of them to Zr or Hf), ωB97M-V is off by a mean of 18 kJ/mol (4.8%), and passes the marks that were set beforehand.", "check_of_the_search": "Of 139 random reactions that were searched again, with 2.5 times the effort and other random starts, 0 of 263 species and 2 of 32 saddles came out over 4 kJ/mol lower. The largest fall in a barrier was 41 kJ/mol (13%). The reaction enthalpies moved by a mean of 0.1 kJ/mol (0.04%). That leaves out 1 whose repeat hadn't ended.", "doubts": ["Some of these results are doubtful; see the notes after them."], "products_less_reactants": {"enthalpy_at_298_K_kJ_per_mol": {"ωB97M-V": 404.1, "PBE0-D3(BJ)": 418.1, "r²SCAN-D4": 469.1, "ωB97M(2)": 651.4}, "agreement": "The 4 values agree on its sign. They span 247 kJ/mol, or 61% of ωB97M-V's.", "no_value": {"CCSD(T)": "A species has opposed spins, which this run wasn't set up to hold."}, "its_parts_kJ_per_mol": {"ωB97M-V electronic energy": 427.2, "spin–orbit shift": 0.0, "PBE0-D3(BJ) zero-point energy": -32.3, "heating to 298 K": 9.2}, "PBE0-D3(BJ)_entropy_at_298_K_J_per_mol_K": 246, "ωB97M-V_Gibbs_energy_at_1_bar_kJ_per_mol": {"298 K": 331, "500 K": 281, "700 K": 231}, "D3(BJ)_dispersion's_part_of_PBE0's_value_kJ_per_mol": 18.9}, "the_broken_bond_in_PBE0-D3(BJ)": {"ligand": "Cp", "binds": "by 5 of its 5 possible donor atoms", "distances_Å": {"Cr–C": [2.174, 2.179, 2.199, 2.205, 2.214]}, "sum_of_those_bonds'_orders": 1.16, "ligand's_intrinsic_charge_e": -0.29, "ligand's_Bader_charge_e": -0.31, "electronic_energy_to_part_the_unrelaxed_fragments_kJ_per_mol": 574, "their_relaxation_afterwards_kJ_per_mol": {"the rest": -116, "the ligand": -16}}, "ceilings_on_the_rate": {"method": "A rough ceiling, as no path was searched: the equilibrium constant, times the rate at which the two products would rejoin if every collision of hard spheres 5 Å across did so, and at most kT/h. A barrier to rejoining, a change of spin or the need to line up makes the real rate lower, perhaps by powers of ten. It's the forward rate alone, in the high-pressure limit, so a small molecule at a reactor's pressure can be far slower, and a surface far faster. The rates aren't checked against measurements, and an error of 10 kJ/mol changes one 8-fold at 300 °C. The methods share their entropies, whose error can be tenfold too, and isn't in the spread.", "200 °C": {"log10_of_the_rate_per_s": {"PBE0-D3(BJ)": -23.5, "r²SCAN-D4": -29.2, "ωB97M(2)": -49.3}, "spread_across_methods_in_powers_of_ten": 27.3, "in_ωB97M-V": {"set_by": "the products' parting", "ΔH_kJ_per_mol": 406, "log10_of_the_prefactor_of_exp(−ΔH/RT)_per_s": 22.9}}, "300 °C": {"log10_of_the_rate_per_s": {"PBE0-D3(BJ)": -15.5, "r²SCAN-D4": -20.1, "ωB97M(2)": -36.8}, "spread_across_methods_in_powers_of_ten": 22.5, "in_ωB97M-V": {"set_by": "the products' parting", "ΔH_kJ_per_mol": 406, "log10_of_the_prefactor_of_exp(−ΔH/RT)_per_s": 22.8}}, "400 °C": {"log10_of_the_rate_per_s": {"PBE0-D3(BJ)": -9.9, "r²SCAN-D4": -13.8, "ωB97M(2)": -28.0}, "spread_across_methods_in_powers_of_ten": 19.2, "in_ωB97M-V": {"set_by": "the products' parting", "ΔH_kJ_per_mol": 406, "log10_of_the_prefactor_of_exp(−ΔH/RT)_per_s": 22.7}}}, "species": [{"species": "CrCp(CO)2(NO)", "name": "dicarbonyl(cyclopentadienyl)(nitrosyl)chromium", "formula": "C7H5CrNO3", "spin": "singlet", "spins_tried": ["singlet", "triplet", "quintet"], "starts_relaxed": {"by the learned potential": 38, "by DFT, until clearly higher": 5}, "in_PBE0-D3(BJ)": {"bonds_to_the_centre": [{"ligand": "Cp", "count": 1, "binds": "by 5 of its 5 possible donor atoms", "distances_Å": {"Cr–C": [2.174, 2.179, 2.199, 2.205, 2.214]}, "sum_of_those_bonds'_orders": 1.16, "ligand's_intrinsic_charge_e": -0.29}, {"ligand": "CO", "count": 2, "distances_Å": {"Cr–C": 1.84}, "bond_order": 0.95, "relaxed_force_constant_N_per_m": 287, "ligand's_intrinsic_charge_e": -0.09}, {"ligand": "NO", "count": 1, "distances_Å": {"Cr–N": 1.661}, "bond_order": 1.45, "relaxed_force_constant_N_per_m": 576, "ligand's_intrinsic_charge_e": -0.14}], "angles_degrees": {"C–Cr–C": [91], "C–Cr–Cp": [120, 121], "C–Cr–N": [94], "Cp–Cr–N": [128]}, "centre's_charge_e": {"intrinsic": 0.61, "Bader": 1.24}, "dipole_moment_D": 3.3, "highest_filled_level_eV": -6.48, "orbital_gap_eV": 4.97, "zero_point_energy_kJ_per_mol": 293.4, "entropy_at_298_K_J_per_mol_K": 439, "strongest_harmonic_infrared_bands_[cm⁻¹,km/mol]": [[698, 51], [707, 69], [1863, 1314], [2064, 1038], [2119, 787]], "atoms_Å": "Cr 0.000 0.000 0.000; C 1.340 1.209 1.213; C 0.559 0.399 2.068; C -0.801 0.781 1.900; C -0.846 1.816 0.943; C 0.473 2.086 0.512; H 2.412 1.156 1.098; H 0.928 -0.360 2.738; H -1.649 0.352 2.411; H -1.739 2.308 0.587; H 0.764 2.821 -0.220; C -0.529 -1.715 0.406; O -0.834 -2.782 0.679; C -1.309 0.143 -1.290; O -2.105 0.257 -2.102; N 1.160 -0.489 -1.085; O 2.001 -0.799 -1.818"}}, {"species": "Cr(CO)2(NO)", "name": "dicarbonyl(nitrosyl)chromium", "formula": "C2CrNO3", "spin": "quartet", "⟨S²⟩_in_ωB97M-V": 4.898, "spins_tried": ["doublet", "quartet"], "electronic_energies_of_other_low_spins_over_this_one_kJ_per_mol": {"broken-symmetry doublet (a mixture of spins, with ⟨S²⟩ = 2.64 in ωB97M-V)": {"ωB97M-V": 36.9, "PBE0-D3(BJ)": 32.9, "r²SCAN-D4": 35.2, "ωB97M(2)": 29.8}}, "starts_relaxed": {"by the learned potential": 34, "by DFT, until clearly higher": 11}, "in_PBE0-D3(BJ)": {"bonds_to_the_centre": [{"ligand": "CO", "count": 2, "distances_Å": {"Cr–C": 2.004}, "bond_order": 0.63, "relaxed_force_constant_N_per_m": 154, "ligand's_intrinsic_charge_e": -0.1}, {"ligand": "NO", "count": 1, "distances_Å": {"Cr–N": 1.77}, "bond_order": 0.98, "relaxed_force_constant_N_per_m": 267, "ligand's_intrinsic_charge_e": -0.46}], "angles_degrees": {"C–Cr–C": [142], "C–Cr–N": [99, 119]}, "centre's_charge_e": {"intrinsic": 0.7, "Bader": 1.09}, "centre's_intrinsic_spin_population": 3.79, "dipole_moment_D": 3.17, "highest_filled_level_eV": -5.87, "orbital_gap_eV": 2.93, "zero_point_energy_kJ_per_mol": 55.8, "entropy_at_298_K_J_per_mol_K": 399, "strongest_harmonic_infrared_bands_[cm⁻¹,km/mol]": [[417, 47], [427, 56], [1769, 798], [2118, 1916], [2166, 289]], "atoms_Å": "Cr 0.000 0.000 0.000; C -0.059 0.776 -1.847; O -0.008 1.186 -2.900; C -1.124 -0.222 1.649; O -1.741 -0.358 2.590; N 1.646 -0.653 -0.015; O 2.747 -1.082 -0.042"}}, {"species": "Cp", "name": "cyclopentadienyl radical", "formula": "C5H5", "smiles": "[CH]1C=CC=C1", "spin": "doublet", "⟨S²⟩_in_ωB97M-V": 0.767}], "notes_on_the_results": {"doubts": ["Without the double hybrid the functionals' values of the reaction energy still span 65 kJ/mol, and no CCSD(T) decides between them.", "The reaction energy by ωB97M(2) lies 182 kJ/mol outside the range of ωB97M-V, PBE0-D3(BJ) and r²SCAN-D4. Either side may be wrong, as where one determinant describes a species badly.", "In ωB97M-V, Cr(CO)2(NO) is a mixture of spins (⟨S²⟩ is 4.90, against 3.75 for a pure quartet), and its energy isn't corrected for that."]}, "run_times": ["search over shapes, conformers and spins, with the learned potential OrbMol-v2, 3 runs (7 to 17 atoms): 20 to 173 s each on 4 vCPUs (AMD EPYC).", "PBE0-D3(BJ) relaxations and vibrations, in the DFT code (17 atoms): 1,397 s on 8 vCPUs (AMD EPYC).", "single points in four functionals, with PBE0's charges and bond orders, in the DFT code (17 atoms): 366 s on 8 vCPUs (AMD EPYC).", "PBE0-D3(BJ) relaxations and vibrations, in the DFT code, 2 runs (7 to 10 atoms): 28 to 3,679 s each on 4 vCPUs (AMD EPYC).", "single points in four functionals, with PBE0's charges and bond orders, in the DFT code, 3 runs (7 to 10 atoms): 54 to 387 s each on 4 vCPUs (AMD EPYC).", "CCSD(T) in a triple-zeta basis, and MP2 in a quadruple-zeta one, in the DFT code (17 atoms): 934 s on 32 vCPUs (AMD EPYC).", "CCSD(T) in a triple-zeta basis, and MP2 in a quadruple-zeta one, in the DFT code, 3 runs (7 to 10 atoms): 66 to 4,630 s each on 8 vCPUs (AMD EPYC, Intel Xeon).", "PBE0-D3(BJ) single points of the two unrelaxed fragments, in the DFT code (7 atoms): 20 s on 8 vCPUs (AMD EPYC)."]}